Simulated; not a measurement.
{"formula": "C13H19NO3", "space_group": "P2_1", "property": "relaxed structure and formation energy", "method": {"name": "r²SCAN+rVV10", "program": "dft", "known_error": "On molecular and organic crystals with hydrogen in our tests, none with a Hubbard U, it put 14 formation energies 0.1 eV per atom below their measured enthalpies, and made volumes 5% too small, on average. Its competing phases and elements may have used any of our builds. Put on one zero, their energies agreed within 0.13 meV per atom in nine of ten, but about one magnetic run in fifty ended in another state."}, "notes": ["A learned potential took the relaxation's first steps, and DFT finished it. No distortion of lower symmetry was looked for, except any that an order of spins or orbitals brings, so the crystal may be unstable against one.", "The hull is built from a list of measured and predicted phases of these elements, in the same method. Most of those were relaxed by a learned potential and then loosely by DFT, which in a few left the potential's cell as it was.", "The formation energy leaves out zero-point energy, which matters with so much hydrogen.", "The cohesive energy is relative to free atoms, and not to free molecules.", "An organic compound can lie far above the hull and still keep, since its bonds change only over high barriers.", "The groups are judged by their atoms' distances, and leave out bonds to metals.", "A label such as C1 counts that element's sites, in the structure's order.", "The formation energy is relative to graphite, H₂ molecules, O₂ molecules and N₂ molecules.", "Our list of phases has no other structure of this formula, so none was compared.", "In a crystal of molecules, the gap in r²SCAN+rVV10 was typically 35 to 45% narrower than by G₀W₀ in our tests."], "values": {"formation_energy_eV_per_atom": -0.227, "energy_above_hull_meV_per_atom": 171, "cohesive_energy_eV_per_atom": 4.61, "band_gap_eV": 3.54, "gap_is_direct": false, "least_direct_gap_eV": 3.63, "density_g_per_cm3": 1.38, "volume_Å3_per_atom": 7.95, "magnetic_order": "none", "covalent_groups_of_non_metals_per_formula_unit": {"C13H19NO3": 1}, "dimensions_of_bonding": 0, "is_polar": true, "nearest_neighbours_Å": {"H–O": 0.98, "C–H": 1.08, "C–O": 1.36, "C–C": 1.38, "C–N": 1.45}, "neighbours": {"C1 and C6": "1 H at 1.10 Å, 1 O at 1.40 to 1.42 Å and 2 C at 1.52 to 1.54 Å", "C2, C4, C10 and C11": "1 H at 1.08 to 1.09 Å and 2 C at 1.38 to 1.40 Å (C–C–C 119 to 122°)", "C3 and C9": "1 H at 1.09 to 1.11 Å, 1 N at 1.48 to 1.51 Å and 2 C at 1.51 to 1.54 Å", "C5": "3 C (1 at 1.39, 1 at 1.40 and 1 at 1.51 Å)", "C7": "3 H (2 at 1.09 and 1 at 1.10 Å) and 1 N at 1.45 Å", "C8": "1 O at 1.36 Å and 2 C at 1.39 and 1.40 Å", "C12": "3 H at 1.09 Å and 1 C at 1.51 Å", "C13": "3 H at 1.09 Å and 1 O at 1.43 Å", "H1": "1 O at 1.00 Å, facing 1 N at 1.80 Å (O–H···N 156°)", "H2, H3, H4, H5, H7, H8, H9, H10, H11, H12, H13, H14, H15, H16, H17, H18 and H19": "1 C at 1.08 to 1.11 Å", "H6": "1 O at 0.98 Å, facing 1 O at 1.76 Å (O–H···O 173°)", "O1 and O2": "1 H at 0.98 to 1.00 Å and 1 C at 1.40 to 1.42 Å", "O3": "2 C at 1.36 and 1.43 Å (117° apart)", "N": "3 C (1 at 1.45, 1 at 1.48 and 1 at 1.51 Å)"}, "lowest_mixture_of_other_formulas": [{"formula": "CH4", "space_group": "I-43m", "share_of_atoms": 0.347, "formation_energy_eV_per_atom": -0.258, "structure_is_from": "the Materials Project"}, {"formula": "C", "share_of_atoms": 0.292}, {"formula": "NH3·H2O", "space_group": "Pbca", "share_of_atoms": 0.194, "formation_energy_eV_per_atom": -0.675}, {"formula": "H2O", "space_group": "R-3", "share_of_atoms": 0.167, "formation_energy_eV_per_atom": -1.067, "structure_is_from": "the Materials Project"}], "energy_above_that_mixture_meV_per_atom": 171}, "structure": {"cell": {"a": 6.703, "b": 6.843, "c": 12.481, "beta": 91.95}, "sites": [["C", "2a", 0.0076, 0, 0.164], ["C", "2a", 0.0219, 0.1637, 0.3915], ["C", "2a", 0.0551, 0.215, 0.1907], ["C", "2a", 0.0949, 0.1815, 0.496], ["C", "2a", 0.1214, 0.2473, 0.3059], ["C", "2a", 0.1592, 0.5125, 0.9221], ["C", "2a", 0.1942, 0.9808, 0.7801], ["C", "2a", 0.2722, 0.284, 0.5179], ["C", "2a", 0.2827, 0.6771, 0.8759], ["C", "2a", 0.2916, 0.3574, 0.3301], ["C", "2a", 0.3692, 0.3762, 0.4347], ["C", "2a", 0.4544, 0.7515, 0.9463], ["C", "2a", 0.469, 0.8685, 0.3554], ["H", "2a", -0.0071, 0.4677, 0.0509], ["H", "2a", 0.0189, 0.1127, 0.5615], ["H", "2a", 0.0562, 0.4285, 0.766], ["H", "2a", 0.0705, 0.08, 0.7613], ["H", "2a", 0.1132, 0.5795, 0.6237], ["H", "2a", 0.1423, 0.7785, 0.0991], ["H", "2a", 0.1781, 0.2596, 0.1409], ["H", "2a", 0.2522, 0.9284, 0.7039], ["H", "2a", 0.2435, 0.3756, 0.9291], ["H", "2a", 0.3113, 0.0649, 0.822], ["H", "2a", 0.3453, 0.6204, 0.8012], ["H", "2a", 0.3696, 0.427, 0.2655], ["H", "2a", 0.3548, 0.7964, 0.402], ["H", "2a", 0.4059, 0.7963, 0.0249], ["H", "2a", 0.4363, 0.8461, 0.2704], ["H", "2a", 0.4331, 0.1369, 0.0447], ["H", "2a", 0.4693, 1.0247, 0.3731], ["H", "2a", 0.5055, 0.4579, 0.4496], ["H", "2a", 0.4737, 0.3772, 0.0899], ["O", "2a", 0.0862, 0.5682, 0.023], ["O", "2a", 0.181, 0.9023, 0.1336], ["O", "2a", 0.339, 0.2847, 0.6219], ["N", "2a", 0.1276, 0.8246, 0.849]], "relaxed_in": "r²SCAN+rVV10", "before_relaxation": {"source": "a measured one from the Crystallography Open Database", "space_group": "P2_1", "cell": {"a": 6.844, "b": 6.946, "c": 12.69, "beta": 92.92}, "sites": [["C", "2a", 0.0107, 0, 0.1635], ["C", "2a", 0.0278, 0.1563, 0.3895], ["C", "2a", 0.0594, 0.211, 0.1917], ["C", "2a", 0.0991, 0.1748, 0.4935], ["C", "2a", 0.126, 0.2399, 0.3067], ["C", "2a", 0.1561, 0.5143, 0.9211], ["C", "2a", 0.1831, 0.976, 0.7788], ["C", "2a", 0.2715, 0.2774, 0.517], ["C", "2a", 0.2741, 0.677, 0.8745], ["C", "2a", 0.2923, 0.3477, 0.3325], ["C", "2a", 0.3674, 0.3671, 0.4366], ["C", "2a", 0.444, 0.7542, 0.9442], ["C", "2a", 0.4782, 0.8631, 0.3532], ["H", "2a", 0.004, 0.4807, 0.0419], ["H", "2a", 0.0305, 0.1177, 0.5487], ["H", "2a", 0.0386, 0.4342, 0.7729], ["H", "2a", 0.0726, 0.0619, 0.7612], ["H", "2a", 0.0893, 0.5859, 0.6257], ["H", "2a", 0.154, 0.7907, 0.1003], ["H", "2a", 0.1698, 0.2513, 0.148], ["H", "2a", 0.2307, 0.9205, 0.714], ["H", "2a", 0.2335, 0.3922, 0.9263], ["H", "2a", 0.2886, 0.0492, 0.8154], ["H", "2a", 0.3274, 0.6298, 0.8073], ["H", "2a", 0.3572, 0.4105, 0.2777], ["H", "2a", 0.3782, 0.7929, 0.3902], ["H", "2a", 0.3961, 0.7951, 0.0122], ["H", "2a", 0.4491, 0.8549, 0.2769], ["H", "2a", 0.4577, 0.1528, 0.0441], ["H", "2a", 0.4785, 0.9985, 0.375], ["H", "2a", 0.4824, 0.4407, 0.4521], ["H", "2a", 0.497, 0.3643, 0.0905], ["O", "2a", 0.0883, 0.5699, 0.0212], ["O", "2a", 0.1811, 0.9044, 0.1326], ["O", "2a", 0.3337, 0.2801, 0.6215], ["N", "2a", 0.1196, 0.8217, 0.8474]]}}, "measured": ["Measured at 120 K: a = 6.844 Å, b = 6.946 Å, c = 12.690 Å and β = 92.92° (Journal of Organic Chemistry, 2011; COD 4026291). The relaxed volume is 5.0% smaller. In the measured cell, the relaxed fractional coordinates put every atom but H within 0.09 Å of its measured place, and every H within 0.23 Å. A measured place of H is often rough, above all where it was found with X-rays, which hardly see H and put it too near the atom that it is bonded to."], "notes_on_the_results": {"notes": ["Its volume ends 5% smaller than in the measured structure from which it began. The calculation leaves out thermal and zero-point expansion.", "The strongest bonds, judged by their lengths, form separate C₁₃H₁₉O₃N groups, and the shortest contact between those is H–O at 1.76 Å. Between atoms other than H it is O–O at 2.73 Å.", "No moments survive from a start with parallel spins.", "The band gap is indirect, from Γ to the zone-boundary point k = (0.5, 0, 0). The least direct gap lies at the zone-boundary point k = (0.5, 0, 0). Here k is in the reciprocal axes of the conventional cell."]}, "run_times": {"relaxation_and_ground_state": ["The learned potential PET-MAD, first guess at the structure, which DFT may not use (72 atoms): 33 s on 4 vCPUs (Intel Xeon).", "r²SCAN+rVV10 single point (72 atoms, 18 k-points, spin-polarised): 19 s on 16 vCPUs (AMD EPYC).", "r²SCAN+rVV10 relaxation, 2 runs (72 atoms): 27 s (64 k-points, 2 steps) and 40 s (18 k-points, 13 steps) on 16 vCPUs (AMD EPYC).", "r²SCAN+rVV10 single point with band energies, 3 runs (72 atoms, 18 k-points): from 13 s (bands at 25 k-points) to 32 s (bands at 57 k-points) on 16 vCPUs (AMD EPYC), summing to 65 s.", "Together these used 42 vCPU-minutes."]}}